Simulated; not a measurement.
{"formula": "MnFeSb", "space_group": "F-43m", "property": "relaxed structure and formation energy", "method": {"name": "r²SCAN", "program": "dft", "known_error": "On magnetic metals in our tests, it missed measured formation enthalpies by 0.08 eV per atom and volumes by 2% on average. Its competing phases and elements may have used any of our builds. Put on one zero, their energies agreed within 0.13 meV per atom in nine of ten, but about one magnetic run in fifty ended in another state."}, "notes": ["A learned potential took the relaxation's first steps, and DFT finished it. No distortion of lower symmetry was looked for, except any that an order of spins or orbitals brings, so the crystal may be unstable against one.", "The values with spin–orbit coupling rest on a further run, with no atom moved and the spins started along c. All the others leave it out.", "The hull is built from a list of measured and predicted phases of these elements, in the same method. Most of those were relaxed by a learned potential and then loosely by DFT, which in a few left the potential's cell as it was.", "In our tests the cohesive energies of 22 transition metals missed by 0.4 eV per atom on average, and a compound carries its elements' errors in proportion.", "The states at the Fermi level are averaged over about 0.1 eV.", "r²SCAN puts the magnetic metals Cr, Fe and Co too low in energy beside many of their compounds, so one that has been made can seem unstable, most of all where that element is among its competing phases. In our tests, the formation energies of CoSb, Co₂P, Zr₂Co, HfCo₂, FeGe, FeSi and Cr₃Si lay about 0.1 to 0.2 eV per atom above measured ones, but those of Pt's alloys with Cr or Fe (CrPt₃, FePt, FePt₃ and Fe₃Pt) lay about as far below.", "r²SCAN can give a metal moments that are too large, or that the real one lacks, and can choose the wrong order.", "r²SCAN's large moments on Mn made several metals' volumes over 5% too large in our tests."], "values": {"formation_energy_eV_per_atom": 0.012, "energy_above_hull_meV_per_atom": 169, "cohesive_energy_eV_per_atom": 3.47, "band_gap_eV": 0.0, "states_at_fermi_level_per_eV_per_atom": 0.42, "unenhanced_sommerfeld_coefficient_mJ_per_K2_per_mol_of_atoms": 0.99, "density_g_per_cm3": 7.11, "volume_Å3_per_atom": 18.11, "magnetic_order": "ferrimagnetic", "kind_of_order_is_decided_in_this_method": true, "net_moment_μB_per_formula_unit": 2.0, "formation_energy_with_spin_orbit_eV_per_atom": 0.015, "band_gap_with_spin_orbit_eV": 0.0, "states_at_fermi_level_with_spin_orbit_per_eV_per_atom": 0.42, "dimensions_of_bonding": 3, "is_polar": false, "nearest_neighbours_Å": {"Fe–Sb": 2.6, "Mn–Fe": 2.6}, "neighbours": {"Mn": "4 Fe at 2.60 Å and 6 Sb at 3.01 Å", "Fe": "4 Sb at 2.60 Å and 4 Mn at 2.60 Å", "Sb": "4 Fe at 2.60 Å and 6 Mn at 3.01 Å"}, "lowest_mixture_of_other_formulas": [{"formula": "MnSb", "space_group": "P6_3/mmc", "share_of_atoms": 0.667, "formation_energy_eV_per_atom": -0.235, "structure_is_from": "the Materials Project"}, {"formula": "Fe", "share_of_atoms": 0.333}], "energy_above_that_mixture_meV_per_atom": 169}, "structure": {"cell": {"a": 6.012}, "sites": [["Mn", "4a", 0, 0, 0], ["Fe", "4c", 0.25, 0.25, 0.25], ["Sb", "4b", 0.5, 0.5, 0.5]], "relaxed_in": "r²SCAN", "before_relaxation": {"source": "a calculated one from the Open Quantum Materials Database", "space_group": "F-43m", "cell": {"a": 5.817}, "sites": [["Mn", "4a", 0, 0, 0], ["Fe", "4c", 0.25, 0.25, 0.25], ["Sb", "4b", 0.5, 0.5, 0.5]]}}, "notes_on_the_results": {"notes": ["The formation energy is relative to antiferromagnetic δ-Mn (lower in r²SCAN than its usual form), ferromagnetic bcc Fe and rhombohedral Sb.", "Another structure of this formula, one built by analogy in space group P4/nmm, lies 54 meV per atom below the crystal. That structure has a formation energy of −0.042 eV per atom and 17.5 Å³ per atom, and is listed with 6 atoms in its primitive cell. On its own mesh of k-points, that structure's gap is zero in r²SCAN (a full calculation may find another magnetic order, and a gap that differs by about 1 eV).", "The relaxed crystal is itself among the listed phases, one built by analogy with a form of MnNiSb."]}, "run_times": {"relaxation_and_ground_state": ["The learned potential PET-OMat, first guess at the structure, which DFT may not use (3 atoms): 8 s on 4 vCPUs (AMD EPYC).", "r²SCAN single point, 16 runs (spin-polarised): from 4 s (3 atoms, 6×6×6 k-mesh) to 50 s (12 atoms, 256 k-points, light settings) on 4 vCPUs (Intel Xeon), summing to 5.1 min.", "r²SCAN relaxation (3 atoms, 9×9×9 k-mesh, spin-polarised, 5 steps): 9 s on 4 vCPUs (Intel Xeon).", "r²SCAN relaxation, 3 runs (spin-polarised, 5 steps): from 12 s (6 atoms, 392 k-points) to 16 s (3 atoms, 16×16×16 k-mesh) on 16 vCPUs (Intel Xeon), summing to 42 s.", "r²SCAN single point with band energies, 3 runs (3 atoms, 16×16×16 k-mesh, spin-polarised): from 22 s (bands at 22 k-points) to 26 s (bands at 145 k-points) on 4 vCPUs (Intel Xeon), summing to 72 s.", "r²SCAN single point with density of states (3 atoms, 14×14×14 k-mesh, spin-polarised): 22 s on 4 vCPUs (Intel Xeon).", "r²SCAN+SOC single point with density of states (3 atoms, 14×14×14 k-mesh): 42 s on 16 vCPUs (Intel Xeon).", "Together these used 50 vCPU-minutes."]}}